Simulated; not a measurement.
{"formula": "V5S4", "space_group": "I4/m", "property": "a calculation that gave no result", "of": {"calculation": "a search for hops corrected by DFT", "settings": {"ion": "S", "by": "interstitial", "directions": 1}}, "method": {"name": "a search for hops corrected by DFT, for the crystal as relaxed in r²SCAN", "program": "UPET 0.3.1, and the DFT code"}, "notes": ["The remaining notes are on the crystal's structure and ground state.", "r²SCAN can give a metal moments that are too large, or that the real one lacks, and can choose the wrong order."], "structure": {"cell": {"a": 9.061, "c": 3.248}, "sites": [["V", "2a", 0, 0, 0], ["V", "8h", 0.3017, 0.3799, 0], ["S", "8h", 0.0641, 0.2697, 0]], "relaxed_in": "r²SCAN", "starting_structure": "a measured one from the Crystallography Open Database"}, "ground_state": {"method": "r²SCAN", "program": "dft", "energy_above_hull_meV_per_atom": 96, "magnetic_order": "antiferromagnetic"}, "notes_on_the_results": {"notes": ["No barrier is given for interstitial S, since one candidate hop's saddle wasn't reached or wasn't sought, and the learned potential's rough energy halfway along it leaves open that this hop gives a lower path. The search ran in the learned potential PET-OMat, in a supercell of 54 atoms that repeats every 9.1 Å, with the crystal's lattice held. The interstitial is neutral, since the crystal is a metal. As the potential relaxes it, without DFT, the interstitial can rest in several forms. Form A is at (0.00, 0.41, 0.00), with 3 V at 2.51 to 2.73 Å and 1 S at 2.07 Å. Form B, which is 0.50 eV higher, is at (0.50, 0.50, 0.00), with 6 V at 2.10 to 2.23 Å and 8 S at 3.06 Å. Energies are counted from the interstitial's lowest form, and the potential's values, with the same correction for the cell's size, are in brackets. Those values, all of the potential's other figures below and the lengths of the hops come from structures that the potential relaxed and DFT didn't. The interstitial's hop calculated in r²SCAN is one from form A to form A, of 2.02 Å, with its saddle at 0.55 eV (0.39). The potential's own energies, on structures that it relaxed and DFT didn't, give 0.39 eV. Taken as they stand, DFT's give a path along c at 0.55 eV, which includes −0.03 eV for the cell's size, from structures that the potential relaxed and DFT didn't. That figure fails a check, so it may be far off, and doesn't count as a value. In the supercell the potential has 0.41 eV for the saddle that limits its own easiest path, and on the same structures, with no atom moved, a second potential, MACE-MPA-0, has 0.60 eV."]}, "run_times": {"this_calculation": ["The learned potential PET-OMat, relaxations and nudged elastic bands for an interstitial's hops, then single points of the smaller cell in MACE-MPA-0 (55 atoms, at least 9 paths, minima and saddles relaxed again with 217 atoms): 45 min on 16 vCPUs (AMD EPYC).", "The learned potential PET-OMat, finite-difference Hessian to precondition DFT's steps, 2 runs (55 atoms): 37 s each on 4 vCPUs (AMD EPYC).", "r²SCAN single point, 10 runs (55 atoms, 96 k-points, spin-polarised): 3.8 to 6.0 min each on 16 vCPUs (AMD EPYC), summing to 48 min.", "Together these used 25 vCPU-hours."]}}